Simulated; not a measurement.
{"formula": "Ba3Ga2Sb4", "space_group": "C2/c", "property": "Mössbauer parameters", "of": {"nucleus": "121Sb"}, "method": {"name": "r²SCAN+rVV10", "program": "dft", "known_error": "In our tests its isomer shifts missed 16 measured ones by 0.5 mm/s on average, and its quadrupole couplings missed 83 measured ones of various elements, three of them Sb's, by 10% in the median."}, "notes": ["The parameters are for atoms at rest. Velocities are for the γ ray of 37.13 keV. The coupling is eQVzz, for the ground level's tabulated quadrupole moment Q of −543 mb (Stone, IAEA, INDC(NDS)-0833, 2021). A site's number counts its element's sites in the structure's order.", "The isomer shift is against InSb, from the density at the nucleus by a straight line that is fitted to the measured shifts of 16 sites. In our tests that line put InSb itself at +0.47 mm/s, and not at zero. How well it ranks similar crystals hasn't been tested.", "Spin–orbit coupling is left out, which can move the gradients at and beside Sb. In our tests it moved some heavy elements' by next to nothing, and Bi's in Bi₂Se₃ by over half.", "Where the asymmetry is near 1, the signs and Vzz's axis say little.", "The remaining notes are on the crystal's structure and ground state.", "Without spin–orbit coupling, a narrow gap in r²SCAN+rVV10 of a compound of Sb, Te, Hg or Tl can be too wide as well as too narrow.", "With spin–orbit coupling a gap in r²SCAN+rVV10 is usually too narrow, so it needn't be nearer the real one than the gap without."], "values": {"sites": {"Sb1": {"isomer_shift_mm_per_s": 0.66, "quadrupole_coupling_mm_per_s": 9.1, "Vzz_1e21_V_per_m2": -20.8, "asymmetry": 0.22, "Vzz_axis": "at 87° to its shortest bond (to Ga)"}, "Sb2": {"isomer_shift_mm_per_s": 0.6, "quadrupole_coupling_mm_per_s": 10.37, "Vzz_1e21_V_per_m2": -23.7, "asymmetry": 0.91, "Vzz_axis": "at 89° to its shortest bond (to Ga)"}}, "mean_isomer_shift_mm_per_s": 0.63}, "structure": {"cell": {"a": 14.946, "b": 11.566, "c": 7.437, "beta": 90.32}, "sites": [["Ba", "4e", 0, 0.1029, 0.25], ["Ba", "8f", 0.1244, 0.3757, 0.5369], ["Ga", "8f", 0.2038, 0.1178, 0.9278], ["Sb", "8f", 0.1209, 0.321, 0.0238], ["Sb", "8f", 0.1577, 0.0838, 0.5837]], "relaxed_in": "r²SCAN+rVV10", "starting_structure": "a calculated one from the Alexandria database"}, "ground_state": {"method": "r²SCAN+rVV10", "program": "dft", "energy_above_hull_meV_per_atom": 46, "magnetic_order": "none"}, "notes_on_the_results": {"notes": ["By Löwdin's projections, Sb1's valence shell holds 1.52 s and 3.77 p electrons, of which the p orbital along the axis of Vzz holds 1.44 electrons, and the two across it 1.17 each on average; Sb2's valence shell holds 1.47 s and 3.71 p electrons, of which the p orbital along the axis of Vzz holds 1.42 electrons, and the two across it 1.15 each on average. These counts move charge from anions to cations, so they compare only between sites with like neighbours, and to about 0.03 electron. In our tests such counts followed large changes of a gradient, but not always those of about 10%. In a few test crystals an s electron was worth about −19 mm/s of shift, and a p electron +1."]}, "run_times": {"this_property": ["r²SCAN+rVV10 single point with electric field gradients (18 atoms, 72 k-points): 21 s on 16 vCPUs (AMD EPYC).", "r²SCAN+rVV10 single point (18 atoms, 72 k-points): 30 s on 16 vCPUs (AMD EPYC).", "Together these used 14 vCPU-minutes."]}}